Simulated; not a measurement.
{"formula": "Na2MgSi5O12", "space_group": "P2/c", "property": "point defect", "of": {"defect": "Mg on Si's site", "site": ["Si", "2f", 0.5, 0.8469, 0.25]}, "method": {"name": "r²SCAN supercell at one k-point, searched from several starting structures in PBEsol, corrected for its size, and set against HSE06's band edges", "program": "VASP 6.6.1, with our DFT code for the band edges and the permittivity, and pydefect 0.10.1 for the correction", "known_error": "This sort of defect wasn't checked systematically, but donors' levels deeper than 0.1 eV were 0.4 eV from measured ones on average, and anion vacancies' 0.6 eV, and localised holes were up to 0.8 eV too deep; formation energies were 0.5 eV off for Schottky and Frenkel pairs, nearly all in halides, and a like calculation of neutral oxygen vacancies was 0.8 eV off."}, "notes": ["The remaining notes are on the crystal's structure and ground state.", "The gap in r²SCAN is typically 20 to 30% too narrow, by our tests."], "caution": "Some of these results are doubtful; see the notes after them.", "values": {"host_band_gap_eV": 7.0, "stable_charges": [0, -1, -2], "further_charges_may_be_stable": true, "transition_levels": [{"charges": "0/-1", "above_valence_band_eV": null, "below_conduction_band_eV": null}, {"charges": "-1/-2", "above_valence_band_eV": 2.47, "below_conduction_band_eV": 4.53, "kind": "hole localised at the defect"}], "formation_energy_with_fermi_level_at_valence_band_top_eV": {"0": null, "-1": 3.93, "-2": 6.4}, "formation_energy_with_fermi_level_in_mid_gap_eV": -0.6, "growth_for_these_energies": {"favours_the_defect": "most", "chemical_potentials_from_elements_at_0_K_eV": {"Mg": -5.18, "Si": -6.86}, "in_equilibrium_with": ["the phases into which the crystal would decompose, in its place", "O₂ gas at 1000 K and 1 bar", "solid SiO₂ from the Materials Project", "solid Na₂Si₂O₅ from the Materials Project", "solid Na₂Mg₂Si₆O₁₅"]}, "opposite_growth": {"chemical_potentials_from_elements_at_0_K_eV": {"Mg": -1.75, "Si": 0.0}, "in_equilibrium_with": ["the phases into which the crystal would decompose, in its place", "elemental Si", "solid SiO₂ from the Materials Project", "solid Na₂Si₂O₅ from the Materials Project", "solid Na₂Mg₂Si₆O₁₅"], "adds_to_formation_energy_eV": 3.43}, "unpaired_electrons": {"-1": 1, "-2": 0}, "capture_of_a_carrier": {"charge_before": -1, "captures": "electron", "zero_phonon_line_eV": 4.53, "relaxation_energy_eV": 1.78, "mean_phonon_energy_meV": 76, "huang_rhys_factor": 23.4, "classical_barrier_to_nonradiative_capture_eV": 1.06, "emission_peak_if_radiative_eV": 2.75, "emission_width_at_300_K_eV": 0.91}}, "structure": {"cell": {"a": 5.272, "b": 8.629, "c": 9.236, "beta": 104.62}, "sites": [["Na", "2e", 0, 0.052, 0.25], ["Na", "2f", 0.5, 0.4571, 0.25], ["Mg", "2e", 0, 0.6553, 0.25], ["Si", "2f", 0.5, 0.8469, 0.25], ["Si", "4g", 0.1989, 0.3351, 0.4628], ["Si", "4g", 0.3182, 0.1515, 0.0448], ["O", "4g", 0.0854, 0.2472, 0.0924], ["O", "4g", 0.1929, 0.4942, 0.9018], ["O", "4g", 0.2606, 0.1558, 0.8621], ["O", "4g", 0.3004, 0.307, 0.6439], ["O", "4g", 0.3168, 0.0151, 0.6243], ["O", "4g", 0.3994, 0.2336, 0.3872]], "relaxed_in": "r²SCAN", "starting_structure": "a measured one from the Crystallography Open Database"}, "ground_state": {"method": "r²SCAN", "program": "our DFT code", "energy_above_hull_meV_per_atom": 13, "magnetic_order": "none"}, "notes_on_the_results": {"notes": ["Charges from 0 to −2 were calculated, in a supercell of 120 atoms whose images lie 10.1 Å apart. There, at one mean-value k-point, away from Γ, VASP relaxed eleven defect structures with PBEsol, and then, with r²SCAN, the best at each charge that the defect held. A relaxation stops, often at its first step in the second functional, once it is predicted to gain under 4 meV more in the first or 8 meV in the second, and that gain is counted. One that runs out of steps may have up to 50 meV left. The size correction (after Kumagai and Oba) uses a static permittivity of 6.5 to 7.7 by axis. Of three sites it is on the one that is lowest at a charge of −2, by 1.63 and 2.45 eV in PBEsol. Its other charges were started only there, and on another site its levels may differ.", "Aligned by the mean electrostatic potential, HSE06's valence-band top lies 0.86 eV below r²SCAN's, and its conduction-band bottom 0.22 eV above r²SCAN's, whose gap is 5.92 eV with the supercell's settings. Unless it is said below, a deep level stays put while those edges move, so its depth changes by that edge's shift.", "The level (0/−1) isn't given: a further hole may well be held like the one before it, but this method can't show how deeply. At the level (−1/−2) the hole is localised on a pair of O that were 2.81 Å apart. Its energy is taken from the orbital that it empties, in the distorted cell with that orbital filled, since r²SCAN would spread it out, and moves with the valence-band top from r²SCAN to HSE06. It isn't known whether the defect can turn positive.", "At a charge of −2, it has 6 O at 2.01 to 2.05 Å, where Si had 6 O at 1.77 to 1.82 Å. At a charge of −1 the defect has the localised hole. It is shared by two O, which close from 2.81 to 2.34 Å and hold 49% and 41% of its orbital.", "These energies put the crystal 13 meV per atom above its competing phases of other formulas, which is within the functional's error, so it is taken as level with them, which narrows the chemical potentials' range or fixes them.", "At a charge of −1 the defect can capture an electron from the conduction-band bottom, which frees 4.53 eV. The atoms then move, by 3.1 amu^½ Å in mass-weighted distance, and give 1.78 eV to phonons, so the emission peaks at 2.75 eV. Of that relaxation, 0.39 eV is the correction for the cell's size, mostly for the ions' polarisation beyond it. The motion and its forces are only those within the cell. By the forces that set off that motion, the phonons' mean energy is 76 meV, and so the Huang–Rhys factor is 23. That makes the band 0.87 eV wide at half its height in the cold, and 0.91 eV at 300 K. The two states' parabolas cross 1.1 eV up, which is the classical barrier to capture without light. Any error in HSE06's gap passes into these energies. Stiff modes rule the phonons' mean energy, so the Huang–Rhys factor is a lower bound. The electron is taken from its band's edge, though by this method it first traps itself in this crystal, by perhaps 0.61 eV, which would lower the zero-phonon line by as much. In our tests in GaN, this method's emission peaks were 0.15 to 0.9 eV too low.", "These further numbers aren't settled. By r²SCAN's own states, at 0, −1 and −2, without the trapped one, (0/−2) lies 0.93 eV above the valence-band top, and the metastable (0/−1) lies 0.99 eV above the valence-band top. A carrier in a wide orbital is counted from its band edge there, and moves with it from r²SCAN to HSE06. The energy of so spread a hole depends on the cell. At its one k-point, the perfect crystal's highest filled level lies 0.04 eV below the valence-band top.", "By this method a hole also traps itself in the perfect crystal, by 1.27 eV, so no more than the rest of its depth binds it to the defect.", "These numbers aren't settled, and are only for information. With the Fermi level at the valence-band top, the formation energy came out at 3.68 eV or less at a charge of 0. A bound isn't a run's energy, but that of the next charge with a weakly bound carrier added.", "O₂ is taken as no richer than at 1000 K and 1 bar, and all else is at 0 K. With the Fermi level less than 3.80 eV below the conduction-band bottom its energy is below zero, so it would form until it had pushed the Fermi level back.", "Only the nearest neighbours are listed, so longer bonds may be left out. HSE06 often makes so wide a gap too narrow, by a few tenths of an eV or, in the widest, by over 2 eV, so levels may lie further from one edge or both than is given, and one just inside the true gap may be missed. The edges' error also passes into the formation energies of charged states, and of those with a shallow or localised carrier."]}, "run_times": {"this_property": ["Our DFT code, r²SCAN single point (40 atoms, 24 k-points): 16 s on 4 vCPUs (AMD EPYC).", "Our DFT code, HSE06 single point with band energies (40 atoms, 16 k-points, bands at 1 k-point): 2.4 min on 16 vCPUs (Intel Xeon).", "Our DFT code, r²SCAN single point with band energies (40 atoms, 54 k-points, bands at 4 k-points): 10 s on 16 vCPUs (Intel Xeon).", "Our DFT code, r²SCAN DFPT Γ-point phonons, permittivity and Born charges with their ground state (40 atoms, 24 k-points, further k-points of its own for the field's response): 1.7 min on 16 vCPUs (AMD EPYC).", "pydefect, finite-size charge corrections, 18 runs: 2 to 7 s each on 4 vCPUs (AMD EPYC), summing to 69 s.", "Its runs, timed or not, include those on the perfect crystal, and any on an element, but not those behind its hull of competing phases."]}}